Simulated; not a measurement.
{"defect": "a dangling bond on Si, backed by three N", "passivant": "H", "place": "5.0 Å into the amorphous Si₃N₄ from interface 2, GaN(1-100) under Si₃N₄", "stack": "Si₃N₄ on GaN(1-100)", "series": ["one dangling bond's passivants (at H168, a dangling bond on Si, backed by three N) in a stack of Si₃N₄ on GaN(1-100), by the passivant", "H on the dangling bonds in a stack of Si₃N₄ on GaN(1-100)"], "model": "The clean cell has 298 atoms and is 12.7 × 10.4 Å in the plane. It repeats 13 Å of GaN and 11 Å of amorphous Si₃N₄, with no vacuum. In the plane the GaN has r²SCAN's lattice constant (a = 3.184 Å). The film is one small, fully bonded network of about 2.8 g/cm³, which stands in for the glass. 10% of its atoms are H, which its band edges and permittivity leave out. Each face has seven Ga–N and seven N–Si bonds to the film. In r²SCAN the highest filled level, which lies mostly on N in the film, is 0.8 eV over the channel's valence edge. One H bridges Ga and Si. The cell is one of 48 networks that were annealed by switching bonds under a model of springs, with 18 H atoms on chosen sorts of site. The learned potential PET-MAD relaxed the lowest, and r²SCAN chose among eight for a low energy, a clean gap, a small field in the channel and a usual density. The cell was aged until 47 anneals and pushes with PET-MAD proposed nothing that r²SCAN put 0.01 eV lower. r²SCAN then relaxed its atoms and its period. A real interface has many local structures, and this is only one.", "method": "Plane-wave PAW DFT in our DFT code, with waves that fade out about a cutoff of 510 eV and end at 561, the one k-point (¼, ¼, ¼) and 0.01 eV of Gaussian smearing. The meta-GGA r²SCAN and the screened hybrid HSE06 each relaxed all the atoms, at a fixed lattice. The learned potential PET-MAD, which knows no charge, relaxed 12 starts of the bare defect and 13 with the passivant, and proposed their forms. Rough neutral single points, and then the relaxed states' orbitals, suggested which charges could be stable with the Fermi level between about 0.7 and 4.8 eV on HSE06's scale below. No charge past ±4 was tried, nor past ±2 in a cell that differs from the clean one only by an O atom or an added H. r²SCAN relaxed the likeliest forms, and any that were built by rule, with the charge +1, 0 or −1 when bare and 0 with the passivant. In each charge that the passivated one held, it also relaxed any new form among the lowest two that another learned potential found from those forms and 32 or more distortions. HSE06 relaxed the lowest of them, and further starts. Each charge's lowest state was then solved again with a free spin and a search for lower electronic states. A charge counts only if it stays at the defect, and its periodic images are removed by this study's own solution of Komsa and Pasquarello's model for layered dielectrics. The single points are only of the charges that HSE06 holds. So small a cell can't show a shallow level. A layer's band edges are calculated apart, in the same functional on a k-mesh, and lined up by the potential at its inner atoms. They are the bulk material's, and lack a thin layer's confinement, though a monolayer's are those of the lone sheet. A crystal's have r²SCAN's shift from spin–orbit coupling, which nothing else has, and a glass's lie in the tails of its bands. No energy has vibrations or temperature.", "known_errors": "Against 10 measured activation energies of H₂'s reaction with dangling bonds and of the H's loss, with zero-point terms, HSE06 was 0.35 eV off on average (16% of their size). That missed our marks, but beat predicting no change between like cases. The others' mean misses were: HISS 0.36 eV (17%), r²SCAN 0.39 eV (18%). At the Si and Ge of a channel, its barriers counted from H₂ in the gas were on average 0.33 eV too low (21%), and its energies to free an H atom 0.48 eV too high (18%). Some of the measured barriers count from H₂ dissolved in the oxide, which could move that first error by 0.1 eV (6%) either way. Those are all in Si, SiGe, SiC or SiO₂, and no other material's, passivant's or step's energy was checked. r²SCAN's anharmonic X–H stretches were on average 2.6% from 12 measured ones, some of them on free surfaces. That failed our check, as it did no better between like cases than predicting no change. Against 10 measured levels of dangling bonds at Si and SiC under SiO₂, HSE06 was 0.58 eV off on average (28% of the gap). That failed our check, as it did no better between like cases than predicting no change. On Si its +1/0 levels were on average 0.31 eV too low (28%), and its 0/−1 levels 0.13 eV too high (12%). On SiC those of a C adatom over a second-layer C, which may not be the measured centre, were 2.01 eV too high (62%). On the hollow site, which was tried afterwards, its +1/0 level was 0.43 eV too low (13%), and its 0/−1 level 0.92 eV too high (28%). Against 46 measured levels of main-group defects in bulk crystals, placed in the middle of such stacks' channels, HSE06 gave a value for 43, and was 0.13 eV off on average (7% of the gap). That missed our marks, but beat predicting no change between like cases. Against 24 measured levels of transition metals placed likewise, HSE06 was 0.18 eV off on average (13% of the gap). That passed our check. Against 9 measured levels in insulators, which are less surely assigned, HSE06 gave a value for 7, and was 0.54 eV off on average (8% of the insulator's calculated gap), mostly too low. That missed our marks, but beat predicting no change between like cases. Against 36 measured valence offsets at insulators, HSE06 was 0.73 eV off on average (36% of their size), mostly too low. That missed our marks, but beat predicting no change between like cases. HSE06's isotropic hyperfine couplings were a median of 22% from 9 measured ones. That missed our marks, but beat predicting no change between like cases. At the nitride's K centre (a dangling bond on Si with three N behind it), HSE06 had the neutral's spin on that Si, as measured, at 6 of 6 sites, and the measured negative U at 2 of 6 sites (with no value at 1). The mean of its two levels was 1.22 eV too low (27% of the gap). This is no independent check. A 4×4 k-mesh moved r²SCAN's formation energies of seven defects by up to 0.03 eV (about 1%) in a stack on Si that is 12 Å wide, and a Si vacancy's by 0.18 eV (about 5%) in one of 11 Å. The search for forms had one round unless the method says two, and it can miss a lower one, above all in a glass. After one round, a harder search put some charge over 0.1 eV lower in r²SCAN in 18 of 70 random defects, by 0.55 eV on average (19% of those formation energies) and up to 1.3. After two, a third round did so in 8 of 50 others, by 0.47 eV on average (23% of those formation energies) and up to 1.0. A state with fewer than two unpaired electrons had our DFT code's light search for lower electronic states, and its standard one lowered none of 180 such states. In 139 defects, VASP's r²SCAN levels on the same structures differed by 0.02 eV on average (0.8% of the first layer's HSE06 gap). In 73 cases drawn at random, a wider search from another seed found a passivated form over 0.1 eV lower in r²SCAN for 21, by up to 3.44 eV (74% of its binding energy). In 69 cases, VASP's r²SCAN binding energy on the same structures differed by 0.03 eV on average (0.5%).", "notes": ["The passivated site is the clean stack's own, which was built round this H.", "In each charge the search preferred forms in which the passivant stays as a cap on that atom. One with other bonds can be lower.", "At the valence edge and mid-gap the capped site is only metastable, as HSE06 puts it 5.43 and 2.22 eV over the bare defect and a separate proton. The energies given are the capped site's, and no form with the H as a proton beside the bare defect is counted.", "The lone interstitial: In HSE06's charge +1 it brings the new bonds N189–H299 and H190–N255.", "In HSE06 the valence band of amorphous Si₃N₄ reaches into the gap of GaN, to 0.92 eV, so a level or a Fermi level under that lies in that band.", "Bare: The defect may have further levels in its own layer's wider gap, since a charge whose orbital lies in the bands of GaN can't be kept on it here.", "Bare: At a level outside the gap of GaN, one of the two charges would in time give its carrier to those bands. It stays at the defect here, since this thin cell's gap is wider or its own atoms hold it.", "With the passivant: No other charge was run, as no form had an orbital at the defect that could take one in that range. This cell can't show a shallow level.", "With the passivant: The defect may have further levels in its own layer's wider gap, since a charge whose orbital lies in the bands of GaN can't be kept on it here."], "conventions": "Edges, levels and orbitals count from each functional's own valence edge of GaN, where that layer comes nearest to the bare defect, though a lone interstitial inside that layer counts from the edge at its own place. A built-in field makes that edge vary with depth, which moves any energy that changes the charge. A binding energy is what it takes to remove the passivant, and a reaction energy is negative where passivation gives energy off. An energy at an edge or at mid-gap has the Fermi level there in GaN, and each defect in its lowest held charge. Atoms keep their numbers in the clean stack, added ones follow those, and z runs across the layers. Each near atom is at its periodic image nearest the defect, so a bond may cross the cell's edge. An IAO charge is an atom's charge in our DFT code's intrinsic atomic orbitals.", "band_edges_eV": {"HSE06": {"GaN": {"valence": 0.0, "conduction": 3.21}, "amorphous Si₃N₄": {"valence": 0.92, "conduction": 5.37}}, "HISS": {"GaN": {"valence": 0.0, "conduction": 4.06}, "amorphous Si₃N₄": {"valence": 0.87, "conduction": 6.14}}, "TASK": {"GaN": {"valence": 0.0, "conduction": 3.11}, "amorphous Si₃N₄": {"valence": 1.0, "conduction": 5.51}}, "r²SCAN": {"GaN": {"valence": 0.0, "conduction": 2.36}, "amorphous Si₃N₄": {"valence": 0.98, "conduction": 4.53}}, "G₀W₀ from HSE06, in the bulk crystal, on HSE06's scale, with no like correction to the defect's levels": {"known_error": "G₀W₀'s edges aren't shown to be better than the hybrids'. It has no vertex terms or vibrations, its gap of Si is 1.41 eV, or 26% over the 1.12 measured at room temperature, and a start from r²SCAN made seven crystals' gaps 6 to 15% narrower.", "GaN": {"valence": -0.8, "conduction": 3.11}}}, "binding_energy_eV": {"against a free H atom": {"with both in charge 0": {"HSE06": 3.75, "HISS": 3.88, "r²SCAN": 3.77}, "at the valence edge": {"HSE06": 0.16, "HISS": 0.0, "r²SCAN": 0.89}, "at mid-gap": {"HSE06": 1.77, "HISS": 2.03, "r²SCAN": 2.07}, "at the conduction edge": {"HSE06": 3.37, "HISS": 3.64, "r²SCAN": 3.25}}, "against interstitial H, as found at one place 4.6 Å into the amorphous Si₃N₄": {"at the valence edge, where HSE06 gives that the charge +1": {"HSE06": -5.43, "r²SCAN": -4.12}, "at mid-gap, where HSE06 gives that the charge +1": {"HSE06": -2.22, "r²SCAN": -1.76}, "at the conduction edge, where HSE06 gives that the charge +1": {"HSE06": 1.0, "r²SCAN": 0.61}}}, "reaction_energy_at_mid-gap_eV": {"exchanging atoms with H₂ molecules": {"HSE06": 0.5, "HISS": 0.23, "r²SCAN": 0.27}}, "effect on the gap of GaN": {"bare, it has the charge +1 across the gap, as a fixed charge or an ionised donor; with the passivant, it is neutral across the gap": ["HSE06", "r²SCAN"], "bare, it has a deep level in the gap; with the passivant, it is neutral across the gap": ["HISS"]}, "lowest_held_charges_as_the_Fermi_level_rises_through_that_gap": {"bare": {"HSE06": ["+1"], "HISS": ["+1", "−1"], "TASK": ["+1"], "r²SCAN": ["+1"]}, "passivated": {"HSE06": ["0"], "HISS": ["0"], "r²SCAN": ["0"]}}, "charge_transition_levels_eV": {"bare": {"+1/0, which are never the lowest together in HSE06": {"HSE06": 3.59, "HISS": 3.88, "TASK": 3.21, "r²SCAN": 2.88}, "+1/−1": {"HSE06": 3.5, "HISS": 3.85, "TASK": 3.37, "r²SCAN": 2.93}, "0/−1, which are never the lowest together in HSE06": {"HSE06": 3.41, "HISS": 3.82, "TASK": 3.53, "r²SCAN": 2.98}}, "passivated": "No deep level was found."}, "agreement_of_the_functionals": {"spread_of_the_binding_energy_at_mid-gap": "0.30 eV, or 17% of HSE06's binding energy", "all_give_the_reaction_with_the_elements_one_sign": true, "all_give_one_effect_on_the_gap": false}, "bare_at_mid-gap_in_HSE06": [{"charge": "+1", "net_spin_moment_mu_B": 0, "atoms": [{"atom": "Si167", "bonds_angstrom": {"N242": 1.701, "N291": 1.71, "N250": 1.806, "N177": 1.933}, "bond_angles_degrees": [90.1, 97.8, 113.6, 114.7, 118.0, 118.8], "iao_charge": 1.48, "iao_charge_in_the_clean_stack": 1.25}], "new_bonds_angstrom": {"Si167–N177": 1.93, "Si204–N250": 2.16}, "largest_move_of_a_host_atom_angstrom": {"within 5 Å": 1.15, "beyond": 0.16}, "included_correction_for_periodic_images_eV": 0.14}], "passivated_in_HSE06": [{"charge": "0", "net_spin_moment_mu_B": 0, "atoms": [{"atom": "Si167", "bonds_angstrom": {"H168": 1.461, "N242": 1.736, "N291": 1.778, "N250": 1.792}, "bond_angles_degrees": [103.7, 105.4, 108.2, 110.0, 113.1, 115.6], "iao_charge": 1.25, "iao_charge_in_the_clean_stack": 1.25}, {"atom": "H168", "bonds_angstrom": {"Si167": 1.461}, "iao_charge": -0.17, "iao_charge_in_the_clean_stack": -0.17}], "distances_across_the_defect_angstrom": {"Si167–H168": 1.46}, "largest_move_of_a_host_atom_angstrom": {"within 5 Å": 0.0, "beyond": 0.0}, "included_correction_for_periodic_images_eV": 0.0, "near_atoms_angstrom": {"H168": [-0.54, -0.41, -0.28], "Si167": [0.54, 0.41, 0.28], "N291": [0.96, 1.51, -1.05], "N242": [-0.06, 1.23, 1.68], "N250": [1.89, -0.74, 0.57], "Si193": [1.32, 0.52, -2.44], "N293": [1.39, -1.22, -2.15], "N274": [-1.32, -2.42, 0.78], "H192": [-1.31, -1.73, -2.01], "N284": [-2.09, 1.43, -1.56], "Si207": [2.49, -1.5, -0.88], "Si231": [-1.4, 2.33, 1.39], "Si239": [-1.13, -1.62, 2.33], "N254": [0.47, -1.37, 2.74], "Si224": [1.9, -1.79, 1.98], "N247": [-0.79, 3.25, 0.11], "Si194": [0.54, 3.25, -1.03], "H178": [2.46, 2.34, 1.0], "N191": [-2.25, -2.1, -1.9]}}], "hydrogen's_vibrations_in_r²SCAN": {"charge": "0", "stretches_with_only_that_bond's_atoms_moving_per_cm": [{"bond": "Si167–H168", "length_angstrom": 1.461, "with_H": {"harmonic": 2344, "anharmonic_fundamental": 2284}, "with_D": {"harmonic": 1686, "anharmonic_fundamental": 1655}}], "harmonic_modes_of_its_H_with_all_other_atoms_held_per_cm": [853, 913, 2310], "their_zero_point_energy_eV": {"H": 0.253, "D": 0.179}}, "run_times": ["r²SCAN relaxation in our DFT code, 8 runs (297 to 298 atoms): 88 to 679 s each on 16 vCPUs (AMD EPYC, Intel Xeon, Intel Xeon 6975P-C).", "search of the defect's forms with the learned potential PET-MAD, 4 runs (297 to 299 atoms): 260 to 520 s each on 16 vCPUs (AMD EPYC, Intel Xeon).", "r²SCAN single point with a search for lower states in our DFT code, 4 runs (297 to 298 atoms): 146 to 1,011 s each on 16 vCPUs (AMD EPYC, Intel Xeon).", "r²SCAN rough single points on the proposed forms in our DFT code, 9 runs (297 to 299 atoms): 76 to 343 s each on 16 vCPUs (AMD EPYC, AMD EPYC 9755, Intel Xeon).", "HSE06 relaxation in our DFT code (298 atoms): 22 s on one H200.", "HSE06 single point with a search for lower states in our DFT code (298 atoms): 43 s on one H200.", "HSE06 relaxation in our DFT code, 3 runs (297 atoms): 797 to 2,550 s each on 16 vCPUs (AMD EPYC, Intel Xeon).", "HSE06 relaxation in our DFT code (297 atoms): 852 s on 32 vCPUs (AMD EPYC).", "HSE06 single point with a search for lower states in our DFT code, 3 runs (297 atoms): 1,089 to 1,499 s each on 32 vCPUs (AMD EPYC, Intel Xeon).", "HISS single point with a search for lower states in our DFT code, 3 runs (297 atoms): 883 to 944 s each on 32 vCPUs (AMD EPYC).", "HISS single point with a search for lower states in our DFT code (298 atoms): 59 s on one H200.", "TASK single point with a search for lower states in our DFT code, 4 runs (297 to 298 atoms): 153 to 417 s each on 16 vCPUs (AMD EPYC, Intel Xeon).", "r²SCAN relaxation in our DFT code, 28 runs (298 to 299 atoms): 11 to 34 s each on one H100.", "relaxations with a learned potential, and not DFT, 7 runs (298 to 299 atoms): 5 to 18 s each on one shared H100.", "r²SCAN single point with a search for lower states in our DFT code, 5 runs (298 to 299 atoms): 12 to 15 s each on one H100.", "HSE06 relaxation in our DFT code, 6 runs (298 to 299 atoms): 17 to 43 s each on one H100.", "HSE06 single point with a search for lower states in our DFT code, 4 runs (298 to 299 atoms): 41 to 46 s each on one H100.", "HISS single point with a search for lower states in our DFT code (298 atoms): 56 s on one H100.", "r²SCAN displacements of hydrogen in our DFT code (298 atoms): 747 s on 16 vCPUs (Intel Xeon 6975P-C)."]}